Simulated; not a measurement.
{"formula": "CaNiSi2", "space_group": "P6_3/mmc", "property": "plasma frequency and Fermi velocity", "method": {"name": "r²SCAN", "program": "The DFT code and BoltzTraP2 26.3.1", "known_error": "In our tests on 28 metals, its plasma frequencies missed the measured ones by 13% in the median and were mostly too high, most of all in the magnets Fe and FeSn, at 1.7 and 2.6 times the measured."}, "notes": ["BoltzTraP2 interpolated the bands from 132 irreducible k-points. The sums over the Fermi surface are at 300 K, without spin–orbit coupling. The plasma frequency is Drude's, unscreened. All electrons are taken to have one mean free path λ, which isn't calculated. Correlations that make electrons heavier are left out."], "values": {"plasma_frequency_eV": 4.92, "rms_fermi_velocity_1e5_m_per_s": 7.33, "resistivity_times_mean_free_path_1e-16_ohm_m2": 15.1, "lowest_plasma_frequency_eV": 4.81, "highest_plasma_frequency_eV": 5.13, "resistivity_times_mean_free_path_along_best_axis_1e-16_ohm_m2": 13.1, "resistivity_times_mean_free_path_along_worst_axis_1e-16_ohm_m2": 16.4}, "structure": {"cell": {"a": 3.856, "c": 10.703}, "sites": [["Ca", "2c", "1/3", "2/3", 0.25], ["Ni", "2a", 0, 0, 0], ["Si", "4f", "1/3", "2/3", 0.5612]], "relaxed_in": "r²SCAN", "starting_structure": "a calculated one from the Alexandria database"}, "ground_state": {"method": "r²SCAN", "program": "dft", "energy_above_hull_meV_per_atom": 14, "magnetic_order": "none"}, "notes_on_the_results": {"notes": ["The plasma frequency is 4.81 eV in the ab plane and 5.13 along c, with a root mean square of 4.92. On their own k-mesh, these sums have 0.30 states per eV and atom at the Fermi level.", "The resistivity times λ is 16.4 × 10⁻¹⁶ Ω m² in the ab plane and 13.1 along c, with a harmonic mean of 15.1.", "The remaining notes are on the crystal's structure and ground state.", "The crystal lies 14 meV per atom above another structure of this formula, one built by analogy with a form of CaNiGe₂, in space group Cmcm."]}, "run_times": {"this_property": ["r²SCAN single point with band energies, 2 runs (8 atoms, 400 k-points): 12 s (bands at 57 k-points) and 13 s (bands at 132 k-points) on 4 vCPUs (Intel Xeon).", "r²SCAN single point with band energies (8 atoms, 400 k-points, bands at 320 k-points): 6 s on 16 vCPUs (AMD EPYC).", "BoltzTraP2, band interpolation and Boltzmann transport, 2 runs (8 atoms): 12 s (7 bands, 57 irreducible k-points) and 15 s (8 bands, 132 irreducible k-points) on 4 vCPUs (AMD EPYC).", "Together these used 5.1 vCPU-minutes."]}}